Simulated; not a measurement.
{"formula": "BaSrTeSe", "space_group": "R3m", "property": "surface energy and band edges", "of": {"face": "(1 0 -1 1)", "terminations": ["half a plane of Te, with Ba at 0.96 Å beneath it as cut", "half a plane of Te, with Sr at 1.00 Å beneath it as cut"]}, "method": {"name": "r²SCAN+rVV10 on a slab, with HSE06 for the band edges that are marked so", "program": "dft", "known_error": "In our tests on ten faces, ionisation energies were on average 0.4 eV off in HSE06 and 0.8 in r²SCAN, and up to 1.1 and 1.7 too low (MgO), and seven faces' affinities 0.3 and 0.4 eV off on average, and up to 0.9 and 1.2; the surface energy is untested."}, "notes": ["The band edges are the crystal's own, and leave out the face's states in the gap, which either side may hold.", "The cut leaves half of one plane on each side, and a face that ends in a whole plane can have very different values.", "The cut breaks 4.1 Ba–Te (3.45 Å), 4.1 Sr–Te (3.32 Å), 2.7 Ba–Se (3.30 Å) and 2.7 Sr–Se (3.20 Å) bonds per nm², for the two new faces together.", "The slab's two sides differ, so its energy and stress are their means, and any pair of numbers is in the order of the terminations.", "The slab is bare and stoichiometric. A learned potential (PET-OMat) chose its cut and starting positions, from which r²SCAN+rVV10 relaxed it, with its middle held. A reconstruction may have been missed.", "The remaining notes are on the crystal's structure and ground state.", "The gap in r²SCAN+rVV10 is typically 20 to 30% too narrow, by our tests.", "With spin–orbit coupling a gap in r²SCAN+rVV10 is usually too narrow, so it needn't be nearer the real one than the gap without."], "structure": {"cell": {"a": 4.682, "c": 23.055}, "sites": [["Ba", "3a", 0, 0, 0], ["Sr", "3a", 0, 0, 0.49], ["Te", "3a", 0, 0, 0.2403], ["Se", "3a", 0, 0, 0.7489]], "relaxed_in": "r²SCAN+rVV10", "starting_structure": "a calculated one from the Alexandria database", "slab": {"atoms": 48, "thickness_A": 24.0, "surface_cell": {"a": 8.15, "b": 9.36, "gamma": 73.3}}}, "values": {"mean_surface_energy_J_per_m2": 0.73, "ionisation_energy_eV": [4.96, 5.39], "electron_affinity_eV": [2.96, 3.39], "ionisation_energy_hse06_eV": [5.19, 5.62], "electron_affinity_hse06_eV": [2.78, 3.2], "filled_surface_states_above_valence_top_eV": 0.37, "mean_tensile_surface_stress_averaged_over_directions_N_per_m": 0.2, "outer_atoms_move_out_from_slab_middle_A": [{"Te": 0.08}, {"Te": 0.07}]}, "ground_state": {"method": "r²SCAN+rVV10", "program": "dft", "energy_above_hull_meV_per_atom": 40, "magnetic_order": "none"}, "notes_on_the_results": {"notes": ["The values leave out spin–orbit coupling, which takes the crystal's gap from 2.00 to 1.77 eV, and can move both band edges.", "Another cut of this face gives 0.71 J/m², as the mean of its two sides."]}, "run_times": {"this_property": ["The learned potential PET-OMat, first guess at the structure, which DFT may not use (4 atoms): 10 s on 4 vCPUs (AMD EPYC).", "The learned potential PET-OMat, screening and relaxations of candidate slabs, 3 runs (at most 128 atoms): from 26 s (1 face) to 2.6 min (13 faces) on 16 vCPUs (AMD EPYC), summing to 4.1 min.", "r²SCAN+rVV10 single point, 15 runs (cell with vacuum): from 47 s (20 atoms, 15 k-points) to 5.0 min (48 atoms, 9 k-points) on 16 vCPUs, summing to 31 min.", "r²SCAN+rVV10 single point, 4 runs: from 20 s (4 atoms, 120 k-points) to 79 s (20 atoms, 6 k-points, cell with vacuum) on 4 vCPUs (Intel Xeon), summing to 2.7 min.", "r²SCAN+rVV10 relaxation in a fixed cell, 8 runs (cell with vacuum): from 2.3 min (20 atoms, 8 k-points, 4 steps) to 8.1 min (48 atoms, 4 k-points, 4 steps) on 16 vCPUs, summing to 43 min.", "r²SCAN+rVV10 single point with band energies, 4 runs (cell with vacuum): from 3.1 min (28 atoms, 15 k-points, bands at 18 k-points) to 13 min (48 atoms, 9 k-points, bands at 17 k-points) on 16 vCPUs, summing to 36 min.", "r²SCAN+rVV10 single point with band energies, 2 runs (4 atoms, bands at 1 k-point): 11 s (64 k-points) and 11 s (49 k-points) on 4 vCPUs (Intel Xeon).", "HSE06 single point, 5 runs: from 17 s (4 atoms, 64 k-points) to 22 min (32 atoms, 4 k-points, cell with vacuum) on 16 vCPUs, summing to 56 min.", "Together these used 45 vCPU-hours.", "These runs were for 4 cuts of its faces together."]}}